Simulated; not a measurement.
{"formula": "MgCd4O5", "space_group": "I4/mmm", "property": "lattice thermal conductivity", "of": {"temperature_K": 300}, "method": {"name": "the phonons' Boltzmann equation by relaxation times, with three-phonon and isotope scattering, and wave-like tunnelling between branches, on forces from r²SCAN", "program": "The DFT code and phono3py 4.13, with our own scripts for the force constants", "known_error": "In our tests near 300 K, some in PBEsol, crystals that were too anharmonic for this method or had imaginary modes came out at 0.3 to 4 times the measured value."}, "notes": ["Mg and Cd are ordered here on sites with like surroundings, over which a real sample may mix them at random. The conductivity is the ordered model's. Scattering by disorder is left out, so the disordered alloy's may be several times lower, above all where it mixes unlike masses.", "An element's sites are numbered in the order in which the structure lists them.", "The remaining notes are on the crystal's structure and ground state.", "Another structure of this formula, one from Alexandria in space group I4/m, lies 15 meV per atom below the crystal.", "The gap of an oxide of Zn, Cd, In or tetravalent Sn in r²SCAN is often half the real one."], "caution": "Some of these results are doubtful; see the notes after them.", "structure": {"cell": {"a": 3.281, "c": 23.119}, "sites": [["Mg", "2a", 0, 0, 0], ["Cd", "4e", 0, 0, 0.1977], ["Cd", "4e", 0, 0, 0.4029], ["O", "2b", 0, 0, 0.5], ["O", "4e", 0, 0, 0.0924], ["O", "4e", 0, 0, 0.3008]], "relaxed_in": "r²SCAN", "starting_structure": "a calculated one from the Alexandria database"}, "values": {"conductivity_W_per_m_K": null}, "ground_state": {"method": "r²SCAN", "program": "dft", "energy_above_hull_meV_per_atom": 60, "magnetic_order": "none"}, "notes_on_the_results": {"notes": ["The conductivity isn't settled, since the fitted force constants give imaginary phonons, among them one of 15i cm⁻¹ at Γ, moving the atoms mostly perpendicular to c, with 54% of its kinetic energy on O (53% on O1) and 44% on Mg, so the crystal may be unstable at 0 K in this method, though the error from the fit or the k-points can be as large in a soft mode.", "With the imaginary modes simply left out, phono3py gives 2.1 W/(m K) at 300 K, as a mean over directions, with principal values from 0.91 to 2.7. That is by relaxation times and tunnelling, and without four-phonon scattering. It may be far off, and counts as no value. In our test in DFT, five real crystals with modes of up to 110i cm⁻¹ came out at 0.3 to 1.9 times their measured conductivities.", "Its harmonic spectrum, by frozen waves, leaves it unsettled whether any mode is imaginary. The lowest came out at 11i cm⁻¹ at Γ."]}, "run_times": {"this_property": ["Drawing of randomly displaced supercells: 1 s on 4 vCPUs (Intel Xeon).", "r²SCAN single point, 86 runs: from 14 s (30 atoms, 48 k-points) to 55 s (50 atoms, 75 k-points) on 16 vCPUs (AMD EPYC), summing to 40 min.", "r²SCAN DFPT permittivity and Born charges with their ground state (10 atoms, 200 k-points, further k-points of its own for the field's response): 36 s on 16 vCPUs (AMD EPYC).", "phono3py, harmonic phonons, after a fit of force constants to given forces (10 atoms, 1,014 q-points): 31 s on 16 vCPUs (AMD EPYC).", "phono3py, phonon Boltzmann transport by relaxation times with three-phonon scattering, after a fit of force constants to given forces (10 atoms, 1,014 q-points): 2.4 min on 16 vCPUs (AMD EPYC).", "Together these used 12 vCPU-hours."]}}